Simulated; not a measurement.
{"formula": "LaBr3", "space_group": "P6_3/m", "property": "an insulator's quasiparticle gap, with spin–orbit coupling", "method": {"name": "G₀W₀ with spin–orbit coupling, starting from the crystal as relaxed in r²SCAN+rVV10", "program": "dft", "run_in": "G₀W₀ with spin–orbit coupling", "as_run": ["G₀W₀ from r²SCAN, by the DFT code, on the structure that r²SCAN+rVV10 relaxed in the DFT code, with the screening's full dependence on frequency and without phonons. Each band edge is then moved as spin–orbit coupling moves it in r²SCAN. G₀W₀'s gap includes the effect of the self-energy's off-diagonal terms."], "by_quantity": ["band gap, least direct gap: G₀W₀ from r²SCAN, plus r²SCAN's shift by spin–orbit coupling"], "in_general": "One step of many-body perturbation theory corrects the band edges, usually r²SCAN's. With elements beyond Ni, each then moves as spin–orbit coupling moves it in r²SCAN. Excitons and phonons are left out. On 23 heavy-atom crystals it missed measured gaps by 0.2 eV on average and 0.9 at worst, mostly too wide. Beyond those, CsF's was 0.8 too narrow. Those tests extrapolated the basis, where this calculation takes the DFT code's correction for it, and their errors needn't hold where compact d or f levels form a band edge. None of these tests had the self-energy's off-diagonal terms. The DFT code calculates the quasiparticle levels, and r²SCAN's with and without the coupling. Our own scripts extrapolate the first in k-points, apply the DFT code's correction for the incomplete basis and the effect of its off-diagonal terms, interpolate them onto the crystal's denser bands, and add the coupling's effect.", "caveats": ["No parameter was fitted to measurement, but r²SCAN is G₀W₀'s usual start here because it came nearest to measured gaps in tests, which may have included this crystal."]}, "caution": "Some of these results are doubtful; see the notes after them.", "structure": {"cell": {"a": 7.964, "c": 4.509}, "sites": [["La", "2c", "1/3", "2/3", 0.25], ["Br", "6h", 0.3841, 0.086, 0.25]], "relaxed_in": "r²SCAN+rVV10", "starting_structure": "a measured one from the Crystallography Open Database"}, "values": {"band_gap_by_G₀W₀_plus_r²SCAN's_shift_by_spin–orbit_coupling_in_eV": 5.35, "least_direct_gap_by_G₀W₀_plus_r²SCAN's_shift_by_spin–orbit_coupling_in_eV": 5.35, "excess_of_the_least_direct_gap_over_the_band_gap_by_G₀W₀_plus_r²SCAN's_shift_by_spin–orbit_coupling_in_eV": 0}, "notes_on_the_results": {"notes": ["G₀W₀ from r²SCAN, by the DFT code, on the structure that r²SCAN+rVV10 relaxed in the DFT code, with the screening's full dependence on frequency and without phonons. Each band edge is then moved as spin–orbit coupling moves it in r²SCAN. G₀W₀'s gap includes the effect of the self-energy's off-diagonal terms.", "Band gap in G₀W₀, with spin–orbit coupling: 5.35 eV, direct, at Γ. Without the coupling the band gap is 5.56 eV. The steps and the error that follow are of that gap.", "The off-diagonal terms bring another state to the conduction bottom.", "Convergence: 36 k-points, with the screening and the empty bands cut off at 100 eV, give an unconverged 6.01 eV between the two states that form the edges once the basis is corrected, but before the bands mix. Extrapolating the mesh, from 16 and 36 points, changes that by 0.00 eV. The DFT code's own correction for the incomplete basis, taken from two further runs on that finer mesh, one without it and one with it and with the program's own choice of bands and screening cutoff, changes it by +0.09 eV. The self-energy's off-diagonal terms, which let the bands mix, are from one more run on that mesh, with more bands, and change the gap by −0.55 eV. The numerical error is about ±0.26 eV, mostly from the basis. That error's share from the basis isn't measured for this crystal, but is taken as 40% of the correction, and at least 0.25 eV. That of the mixing is taken as 1% of the gap.", "r²SCAN can mix the empty f levels of La with the d levels, which the off-diagonal terms can undo. Any remark on the bands' order is for the states before they mix. The compact f levels of La converge very slowly with the basis in GW, so where they form a band edge, the gap rests on the DFT code's correction for that basis, and may be off by a few tenths of an eV. G₀W₀'s conduction bottom may be another state than r²SCAN's. So any part of the coupling's effect that comes from lowering that bottom, and not from raising the valence top, may not apply.", "The self-energy's off-diagonal terms, which G₀W₀ usually leaves out, are included here. They change its band gap by −0.55 eV, and that figure may be off by an amount that isn't measured for this crystal."], "on_the_method": {"caveats": ["r²SCAN can mix the empty f levels of La with the d levels, which the off-diagonal terms can undo. Any remark on the bands' order is for the states before they mix. The compact f levels of La converge very slowly with the basis in GW, so where they form a band edge, the gap rests on the DFT code's correction for that basis, and may be off by a few tenths of an eV.", "The self-energy's off-diagonal terms, which G₀W₀ usually leaves out, are included here. They change its band gap by −0.55 eV, and that figure may be off by an amount that isn't measured for this crystal.", "The numerical error is about ±0.26 eV, mostly from the basis. That error's share from the basis isn't measured for this crystal, but is taken as 40% of the correction, and at least 0.25 eV. That of the mixing is taken as 1% of the gap."], "uncertainty_of_the_calculation": {"band gap": "0.26 eV"}}}, "run_times": {"this_calculation": ["G₀W₀@r²SCAN quasiparticle energies with their ground state, 2 runs (8 atoms, 594 bands, 100 eV screening cutoff): 2.0 min (16 k-points) and 4.7 min (36 k-points) on 4 vCPUs (Intel Xeon).", "G₀W₀@r²SCAN quasiparticle energies without the basis correction, with their ground state (8 atoms, 36 k-points, 594 bands, 100 eV screening cutoff): 46 s on 16 vCPUs (Intel Xeon).", "G₀W₀@r²SCAN quasiparticle energies with the basis correction, with their ground state (8 atoms, 36 k-points, 374 bands, 100 eV screening cutoff): 38 s on 16 vCPUs (Intel Xeon).", "G₀W₀@r²SCAN quasiparticle energies with the basis correction and off-diagonal terms, with their ground state (8 atoms, 36 k-points, 423 bands, 100 eV screening cutoff): 42 s on 16 vCPUs (Intel Xeon).", "r²SCAN+rVV10 single point with band energies, 2 runs (8 atoms, 45 k-points): 4 s (bands at 1 k-point) and 6 s (bands at 8 k-points) on 4 vCPUs (Intel Xeon).", "r²SCAN single point, 2 runs (8 atoms): 11 s (200 k-points) and 13 s (45 k-points) on 4 vCPUs (Intel Xeon).", "r²SCAN single point with band energies, 3 runs (8 atoms, 45 k-points): from 4 s (bands at 1 k-point) to 22 s (bands at 57 k-points) on 4 vCPUs (Intel Xeon), summing to 32 s.", "r²SCAN+SOC single point with band energies (8 atoms, 45 k-points, with a search for the band edges over many further k-points): 7 s on 16 vCPUs (AMD EPYC).", "Together these used 67 vCPU-minutes."]}}